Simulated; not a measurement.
{"formula": "CsLiMoO4", "space_group": "P6_3", "property": "orbital make-up of the electronic states", "method": {"name": "r²SCAN, with Löwdin's projections of the states", "program": "our DFT code", "known_error": "In our tests on 61 crystals, our DFT code and VASP agreed within 0.05 eV on a centre and 1 point on a share nine times in ten, but another choice of orbitals often changes a share by 10 to 60% of itself, and typically moves a centre by 0.1 eV, or by 0.3 for an early metal's d and 0.7 for a metal's p."}, "notes": ["Our DFT code projects the states on free atoms' orbitals, made orthogonal by Löwdin's method, and our own script averages over energy, so counts and shares are approximate.", "A shell's centre is the mean energy of the middle 80% of its filled states, over all its element's atoms, and its marks are the means around their 10% and 90% points. Its count includes its share of the bonds, so a formally empty shell has one too.", "What a shell has below the lowest energy that is counted, as in the 2s bands of N, O and F, is left out, so its count can be short.", "Energies are from the valence-band top, and states are counted down to −12 eV, or −17 for Cs 5p. A shell may have gaps between its marks, so its centre is a mean and needn't be a level. Weight in a distant band can pull a mark far out, and the centre too.", "The shares of the highest filled and the lowest empty state are means over any states that are degenerate with them. Those within 0.3 eV can differ, since a flatter band nearby can outweigh that state.", "The rest of the states lies in shells that aren't named, such as most elements' outer s, or in no orbital, as between the atoms. Most metals' empty p shells aren't projected on, so their neighbours' counts and shares take in part of that weight.", "The empty d shell of Cs isn't projected on, so the other atoms' shares take in part of that weight.", "These states are calculated without spin–orbit coupling, which would split Cs 5p.", "The remaining notes are on the crystal's structure and ground state.", "In a wide-gap oxide of Ti, V, Nb, Ta, Mo or W, the gap in r²SCAN is typically 0 to 15% below the measured edge of absorption, by our tests."], "caution": "The crystal's structure or ground state is in some doubt; see the notes after the results.", "values": {"filled_shells": {"Cs 5p": {"electrons_per_atom": 5.9, "centre_eV": -5.7, "lower_mark_eV": -5.8, "upper_mark_eV": -4.9}, "Mo 4d": {"electrons_per_atom": 3.5, "centre_eV": -3.04, "lower_mark_eV": -3.5, "upper_mark_eV": -2.7}, "O 2p": {"electrons_per_atom": 4.9, "centre_eV": -1.36, "lower_mark_eV": -3.3, "upper_mark_eV": -0.2}}, "shares_within_0.3_eV_of_the_valence_band_top_percent": {"O 2p": 98, "the rest": 2}, "shares_within_0.3_eV_of_the_conduction_band_bottom_percent": {"Mo 4d": 54, "O 2p": 37, "the rest": 9}, "shares_of_the_highest_filled_state_percent": {"O 2p": 99, "the rest": 1}, "shares_of_the_lowest_empty_state_percent": {"Mo 4d": 53, "O 2p": 36, "the rest": 11}}, "structure": {"cell": {"a": 5.677, "c": 9.68}, "sites": [["Cs", "2a", 0, 0, 0], ["Li", "2b", "1/3", "2/3", 0.1694], ["Mo", "2b", "1/3", "2/3", 0.785], ["O", "2b", "1/3", "2/3", 0.9677], ["O", "6c", 0.0208, 0.393, 0.7265]], "relaxed_in": "r²SCAN", "starting_structure": "a calculated one from the Open Quantum Materials Database"}, "ground_state": {"method": "r²SCAN", "program": "our DFT code", "energy_above_hull_meV_per_atom": 8, "magnetic_order": "none"}, "notes_on_the_results": {"notes": ["The highest energy at which Cs 5p holds most of the states is −5.53 eV, and the next band begins 1.95 eV above that.", "The remaining notes are on the crystal's structure and ground state.", "The crystal lies 8 meV per atom above another structure of this formula, one from OQMD in space group Cc."]}, "run_times": {"this_property": ["Our DFT code, r²SCAN single point with density of states (14 atoms, 75 k-points, 726-point k-mesh for the density of states): 42 s on 16 vCPUs (Intel Xeon)."]}}